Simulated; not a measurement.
{"formula": "Ba2Ca(HPO4)2(H2PO4)2", "space_group": "P2_1/c", "property": "band gap under pressure", "method": {"name": "r²SCAN, from cells of slightly less and more volume with the shape and atoms relaxed, at 0 K", "program": "dft", "known_error": "In our tests of r²SCAN on nine mostly stiff crystals without moments, the gap's dE/d ln V was on average 1.0 eV from the measured one and its dE/dP 7 meV per GPa, though a soft crystal's error per GPa can be many times that."}, "notes": ["The remaining notes are on the crystal's structure and ground state.", "The gap in r²SCAN is typically 20 to 30% too narrow, by our tests."], "structure": {"cell": {"a": 5.496, "b": 10.204, "c": 12.369, "beta": 100.5}, "sites": [["Ba", "4e", 0.1383, 0.1552, 0.3227], ["Ca", "2a", 0, 0, 0], ["H", "4e", 0.2964, 0.5344, 0.0645], ["H", "4e", 0.3847, 0.6737, 0.757], ["H", "4e", 0.4367, 0.1844, 0.063], ["P", "4e", 0.2361, 0.6943, 0.9457], ["P", "4e", 0.414, 0.0071, 0.7984], ["O", "4e", 0.0749, 0.7278, 0.5087], ["O", "4e", 0.1613, 0.6941, 0.822], ["O", "4e", 0.1812, 0.0078, 0.8476], ["O", "4e", 0.2425, 0.5458, 0.9818], ["O", "4e", 0.3614, 0.0562, 0.1279], ["O", "4e", 0.374, 0.5604, 0.1861], ["O", "4e", 0.4732, 0.1578, 0.782], ["O", "4e", 0.4828, 0.2378, 0.5209]], "relaxed_in": "r²SCAN", "starting_structure": "a measured one from the Crystallography Open Database"}, "values": {"gap_slope_with_pressure_meV_per_GPa": 106, "gap_slope_with_log_volume_eV": -5.74, "least_direct_gap_slope_with_log_volume_eV": -5.83, "hydrostatic_bulk_modulus_GPa": 54.1}, "ground_state": {"method": "r²SCAN", "program": "dft", "energy_above_hull_meV_per_atom": 0, "band_gap_eV": 6.3, "magnetic_order": "none"}, "notes_on_the_results": {"notes": ["With 2% less and more volume (steps of 0.02 in ln V), and the shape and atoms relaxed, the pressure changes by +1.14 and −1.02 GPa, which is a bulk modulus of 54.1 GPa. Each 1% of volume changes a by 0.27%, b by 0.63% and c by 0.09%, and the angles too.", "The r²SCAN gap changes by +116 meV when squeezed and by −113 meV when stretched, so dE/d ln V is −5.74 eV and dE/dP is 106.1 meV per GPa.", "The least direct gap changes by +119 meV when squeezed and by −115 meV when stretched, so its dE/d ln V is −5.83 eV and its dE/dP is 107.9 meV per GPa."]}, "run_times": {"this_property": ["r²SCAN relaxation in a fixed cell, 7 runs (58 atoms, 72 k-points): from 65 s (8 steps) to 2.4 min (4 steps) on 16 vCPUs, summing to 12 min.", "r²SCAN single point with band energies, 3 runs (58 atoms, 16 k-points): from 39 s (bands at 33 k-points) to 53 s (bands at 57 k-points) on 16 vCPUs (Intel Xeon), summing to 2.4 min.", "Together these used 3.8 vCPU-hours."]}}